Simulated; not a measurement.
{"formula": "BiOSe", "space_group": "I4/mmm", "property": "infrared spectrum", "method": {"name": "r²SCAN, from the harmonic vibrations at Γ and the Born charges", "program": "dft", "known_error": "In our tests of r²SCAN on 200 measured infrared and Raman lines of 41 crystals, half of the frequencies were within 1.6% and nine in ten within 7%, soft ones worst, but no intensity was compared with a measurement."}, "notes": ["By symmetry, the optical modes are 2A1g + B1g + 3Eg, seen in Raman spectra alone; and 2A2u + 2Eu, seen in infrared spectra alone.", "Only a few kinds of bond are examined in naming a mode's motion, so it may also stretch others.", "The lines are at their harmonic, transverse frequencies. Stability away from Γ wasn't calculated. Intensities are areas, averaged over directions and for a mole of the formula as it's written. A relative one has the largest as 100, and is null where symmetry forbids the line. Brackets give the direction of the field that is absorbed. Only the main shares of the kinetic energy are given.", "The values leave out spin–orbit coupling.", "The remaining notes are on the crystal's structure and ground state.", "With spin–orbit coupling a gap in r²SCAN is usually too narrow, so it needn't be nearer the real one than the gap without."], "caution": "The crystal's structure or ground state is in some doubt; see the notes after the results.", "structure": {"cell": {"a": 3.994, "c": 15.541}, "sites": [["Bi", "4e", 0, 0, 0.1694], ["O", "4d", 0, 0.5, 0.25], ["Se", "4e", 0, 0, 0.4245]], "relaxed_in": "r²SCAN", "starting_structure": "a calculated one from the Alexandria database"}, "values": {"infrared_active_lines": 4, "strongest_line_cm-1": 212, "its_intensity_km_per_mol": 1789, "total_intensity_km_per_mol": 3414, "highest_polar_longitudinal_frequency_cm-1": 476, "lines": [{"frequency_cm-1": 49, "symmetry": "Eg", "relative_intensity": null, "raman_active": true, "kinetic_energy": "Bi 91%"}, {"frequency_cm-1": 58, "symmetry": "Eu (⊥ c)", "relative_intensity": 44, "raman_active": false, "kinetic_energy": "Se 67%, Bi 30%"}, {"frequency_cm-1": 80, "symmetry": "Eg", "relative_intensity": null, "raman_active": true, "kinetic_energy": "Se 90%"}, {"frequency_cm-1": 99, "symmetry": "A2u (∥ c)", "relative_intensity": 3, "raman_active": false, "kinetic_energy": "Se 73%, Bi 27%"}, {"frequency_cm-1": 148, "symmetry": "A1g", "relative_intensity": null, "raman_active": true, "kinetic_energy": "Bi 100%"}, {"frequency_cm-1": 212, "symmetry": "Eu (⊥ c)", "relative_intensity": 100, "raman_active": false, "kinetic_energy": "O 92%", "motion": "stretches Bi–O"}, {"frequency_cm-1": 291, "symmetry": "A1g", "relative_intensity": null, "raman_active": true, "kinetic_energy": "Se 100%", "motion": "stretches Se–Se"}, {"frequency_cm-1": 342, "symmetry": "B1g", "relative_intensity": null, "raman_active": true, "kinetic_energy": "O 100%", "motion": "stretches Bi–O"}, {"frequency_cm-1": 382, "symmetry": "Eg", "relative_intensity": null, "raman_active": true, "kinetic_energy": "O 98%", "motion": "stretches Bi–O"}, {"frequency_cm-1": 398, "symmetry": "A2u (∥ c)", "relative_intensity": 43, "raman_active": false, "kinetic_energy": "O 95%", "motion": "stretches Bi–O"}]}, "ground_state": {"method": "r²SCAN", "program": "dft", "energy_above_hull_meV_per_atom": 39, "magnetic_order": "none"}, "notes_on_the_results": {"notes": ["The Born charges, as means over directions and each element's atoms, are 5.77 for Bi, −3.89 for O and −1.88 for Se. A line's dipole needn't follow from the mean Born charges, since their principal values run from 4.42 to 6.45 for Bi and from −2.34 to −0.96 for Se.", "The remaining notes are on the crystal's structure and ground state.", "Spin–orbit coupling narrows the gap in r²SCAN little, if at all. In our tests on such compounds of Pb, Bi or Po, that gap was typically 20 to 30% narrower than HSE06's, which may itself be too wide."]}, "run_times": {"this_property": ["r²SCAN DFPT Γ-point phonons, permittivity and Born charges with their ground state (6 atoms, 243 k-points, 1,125-point k-mesh for the density and further k-points of its own for the field's response): 61 s on 16 vCPUs (AMD EPYC).", "r²SCAN DFPT Γ-point phonons with their ground state (6 atoms, 800 k-points): 54 s on 16 vCPUs (AMD EPYC).", "Together these used 31 vCPU-minutes."]}}